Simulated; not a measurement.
{"formula": "KMnCl3", "space_group": "Pm-3m", "property": "refractive index and optical absorption", "method": {"name": "r²SCAN+U by independent particles, moved to HSE06's gap, without excitons, local fields, phonons or spin–orbit coupling", "program": "dft", "known_error": "We have no test on magnets, and in our tests on 54 other crystals with direct gaps over 1.2 eV, it missed the refractive index measured below the gap by 3% on average."}, "notes": ["In a magnet one shift for all transitions is crude, and those within an ion's own shell, which colour many such crystals, are missing.", "The onsets share the error of HSE06's gap. We have no test on such salts of divalent manganese, and in our tests on ten ionic halides without moments, to which it gave 4 to 6 eV, HSE06 was 1.1 to 2.6 eV narrower than the measured band gap.", "The remaining notes are on the crystal's structure and ground state.", "In our tests on five chlorides and bromides, the gap in r²SCAN with a U was up to 1.5 eV too narrow.", "r²SCAN+U can choose the wrong magnetic order, or give one to a crystal that really has none."], "caution": "The crystal's structure or ground state is in some doubt; see the notes after the results.", "values": {"refractive_index_at_long_wavelengths": 1.73, "electronic_permittivity": 2.98, "refractive_index_at_589_nm": 1.75, "abbe_number": 37, "onset_of_direct_absorption_at_1_per_μm_eV": 5.66, "onset_above_band_gap_eV": 0.22, "onset_of_direct_absorption_at_10_per_μm_eV": 5.72, "direct_absorption_at_589_nm_per_μm": 0, "efficiency_of_an_ideal_solar_cell_0.5_μm_thick_by_direct_absorption_percent": 0.0}, "structure": {"cell": {"a": 5.025}, "sites": [["K", "1a", 0, 0, 0], ["Mn", "1b", 0.5, 0.5, 0.5], ["Cl", "3c", 0, 0.5, 0.5]], "relaxed_in": "r²SCAN+U (U = 1.7 eV on Mn)", "starting_structure": "a calculated one from the Materials Cloud three-dimensional crystals database, as copied in the data set Massive Atomic Diversity"}, "ground_state": {"method": "r²SCAN+U", "program": "dft", "energy_above_hull_meV_per_atom": 22, "magnetic_order": "antiferromagnetic"}, "notes_on_the_results": {"notes": ["Every transition is moved up by 0.77 eV, which makes the least direct gap 5.62 eV, as in HSE06. The band gap in HSE06 is 5.44 eV, and without phonons nothing is absorbed between the two.", "The transition across r²SCAN+U's least direct gap is forbidden or nearly so: its Kane energy 2|p|²/m is under 0.01 eV. The first transition at that point whose mean Kane energy is 1 eV or more lies 0.87 eV higher.", "Up to 13 eV, the mean ε₂, smoothed by 0.1 eV, has peaks of 1.3 at 5.8 eV, 4.2 at 6.8 eV and 4.2 at 10.0 eV.", "The remaining notes are on the crystal's structure and ground state.", "The crystal lies 22 meV per atom above another structure of this formula, one from the Materials Project in space group Pnma."]}, "run_times": {"this_property": ["HSE06 single point with band energies (10 atoms, 3×3×3 k-mesh, bands at 3 k-points, spin-polarised): 16 s on 16 vCPUs (AMD EPYC).", "r²SCAN+U single point with independent-particle optics (10 atoms, 6×6×6 k-mesh, 102 bands, k·p interpolation between the k-points, spin-polarised): 62 s on 4 vCPUs (AMD EPYC).", "r²SCAN+U single point with independent-particle optics (10 atoms, 6×6×6 k-mesh, 1 k-point for the optics, 37 empty bands, spin-polarised): 18 s on 4 vCPUs (AMD EPYC).", "Together these used 9.6 vCPU-minutes."]}}